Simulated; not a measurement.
{"formula": "Zr4Rh", "space_group": "I4/m", "property": "Bader charges", "method": {"name": "r²SCAN, with Bader's analysis of the density", "program": "our DFT code", "known_error": "In our tests on over 100 crystals, our DFT code's and VASP's mean charges of an element differed by 0.01 e in the median, and by about 0.3 e at most, in perchlorates, where our DFT code's match a calculation with all the electrons."}, "notes": ["A Bader charge is not an oxidation state: in a salt it's usually smaller, and in an alloy it also counts how the atoms share the space.", "Our own script averages the atoms' charges, and gives any maximum of the density on a bond between two like atoms of a non-metal or metalloid to those atoms.", "Electrons between the atoms, as in an electride, count as an atom's unless the density has a maximum there."], "structure": {"cell": {"a": 7.835, "c": 3.381}, "sites": [["Zr", "8h", 0.2206, 0.4139, 0], ["Rh", "2a", 0, 0, 0]], "relaxed_in": "r²SCAN", "starting_structure": "a calculated one from the Alexandria database"}, "values": {"mean_charges_e": {"Zr": 0.5, "Rh": -1.98}, "mean_basin_volumes_Å3": {"Zr": 19.7, "Rh": 25.1}}, "ground_state": {"method": "r²SCAN", "program": "our DFT code", "energy_above_hull_meV_per_atom": 19, "magnetic_order": "none"}, "run_times": {"this_property": ["Our DFT code, r²SCAN single point with Bader charges (5 atoms, 1,029 k-points): 41 s on 4 vCPUs (Intel Xeon)."]}}